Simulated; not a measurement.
{"formula": "CaTi2O5", "space_group": "Pbam", "property": "point defect", "of": {"defect": "Nb on Ti's site", "site": ["Ti", "4h", 0.1152, 0.6424, 0.5]}, "method": {"name": "HSE06 supercell at one k-point, with the atoms held where r²SCAN left them after a search in PBEsol, and corrected for its size", "program": "VASP 6.6.1, with our DFT code for the band gap and the permittivities, and pydefect 0.10.1 for the correction"}, "notes": ["Only the nearest neighbours are listed, so longer bonds may be left out.", "In such a compound of Ti, HSE06's gap may be too wide as well as too narrow, and the levels' depths err with it.", "The remaining notes are on the crystal's structure and ground state.", "In a wide-gap oxide of Ti, V, Nb, Ta, Mo or W, the gap in r²SCAN is typically 0 to 15% below the measured edge of absorption, by our tests."], "caution": "Some of these results are doubtful; see the notes after them.", "structure": {"cell": {"a": 7.559, "b": 8.531, "c": 5.854}, "sites": [["Ca", "4g", 0.1362, 0.3353, 0], ["Ti", "4e", 0, 0, 0.2407], ["Ti", "4h", 0.1152, 0.6424, 0.5], ["O", "4f", 0, 0.5, 0.2871], ["O", "4g", 0.1566, 0.0564, 0], ["O", "4h", 0.1585, 0.0742, 0.5], ["O", "8i", 0.1046, 0.7946, 0.2606]], "relaxed_in": "r²SCAN", "starting_structure": "a guess, made by putting other elements into another crystal's structure, and relaxing or resizing it with learned potentials"}, "values": {"host_band_gap_eV": 4.29, "stable_charges": null, "transition_levels": [{"charges": "+1/0", "above_valence_band_eV": null, "below_conduction_band_eV": null}]}, "ground_state": {"method": "r²SCAN", "program": "our DFT code", "energy_above_hull_meV_per_atom": 0, "magnetic_order": "none"}, "notes_on_the_results": {"notes": ["Charges from +2 to −1 were calculated, in a supercell of 64 atoms whose images lie 9.6 Å apart. There, at one mean-value k-point, away from Γ, VASP relaxed 13 defect structures with PBEsol, and then, with r²SCAN, the best at each charge that the defect held. A relaxation stops, often at its first step in the second functional, once it is predicted to gain under 4 meV more in the first or 8 meV in the second, and that gain is counted. One that runs out of steps may have up to 50 meV left. The size correction (after Kumagai and Oba) uses a static permittivity of 15 to 44 by axis. Of two sites it is on the one that is lowest at a charge of +1, by 0.46 eV in PBEsol. Its other charges were started only there, and on another site its levels may differ.", "VASP then ran HSE06 on three of the defect's structures and on the perfect cell, with the atoms held. Those are the states that were stable in r²SCAN or might become so, with any other spin that lay lowest in PBEsol but that neither of the two could hold, and the hybrid hasn't tested any other charge. The valence-band top is the perfect cell's highest level, moved by r²SCAN's step from its k-point to the true top, and the gap of 4.3 eV is HSE06's by our DFT code.", "The study in r²SCAN has these doubts. An electron traps itself beside it by 0.57 eV, and in the perfect crystal by 0.43 eV, so the defect hardly binds it, and the energy and levels at a charge of 0 aren't counted. The hybrid ran only on its structures, so a level beside a charge of 0 isn't settled here either.", "A carrier is widely spread in the hybrid. In so small a cell its exchange with itself and the size correction then make its level too deep, so that isn't settled.", "A charge of +2 isn't counted, since its last carriers are probably the band's own, which only so small a cell holds near the defect.", "As the Fermi level rises through the gap, the defect's charge seems to go from +2 to +1, then 0. (+2/+1) isn't settled, and came out 0.21 eV above the valence-band top and 4.09 eV below the conduction-band bottom. (+1/0) isn't settled, and came out 3.79 eV above the valence-band top and 0.50 eV below the conduction-band bottom. No negative state was found to be stable in the gap (but no starting structure put a second electron into the first one's distortion).", "Counting from the valence-band top, the study from r²SCAN's energies, in the same gap, has (+1/0) at 3.72 eV. That study's energy at a charge of 0 isn't plain r²SCAN's, whose self-interaction tends to spread a carrier. The trapped electron's energy is taken from its orbital, as calculated in the same structure without that carrier. Not all of that study's levels are settled.", "At a charge of +1, it has 5 O at 1.86 to 2.00 Å, where Ti had 5 O at 1.81 to 1.95 Å. At a charge of 0, with one unpaired electron and 75% of the atoms' spin on two Ti, it has 5 O at 1.84 to 2.01 Å, where Ti had 5 O at 1.81 to 1.95 Å. At a charge of +2, with one unpaired electron and 72% of the atoms' spin on eight O, it has 5 O at 1.86 to 2.00 Å, where Ti had 5 O at 1.81 to 1.95 Å.", "At a charge of +2 a carrier has a wide orbital, which in so small a cell gains up to 0.17 eV too much by exchange with itself, so it may be bound that much less. With self-interaction taken out, the study in r²SCAN traps an electron 0.57 eV from the conduction-band bottom, at a charge of 0. Methods can differ by half an eV or more on such a carrier, even on one structure.", "Where Nb has a partly filled d or f shell, its levels are less sure, since its structures and spins come from semilocal functionals, and a hybrid too can misplace such a shell. That near the valence-band top, and at so high a charge, (+2/+1) may not lie in the gap at all, given the error of the correction for the cell's size. At a charge of −1 the extra electrons spread widely from each of the search's usual starting structures that settled in PBEsol, whose conduction band lies too low. So four distorted starting structures were relaxed again at a k-point where that band lies 0.25 eV higher. None gave a settled structure with those electrons localised in the gap. A DX centre isn't ruled out."], "on_the_method": {"known_error": "Twenty donors' levels were 0.13 eV from measured ones on average, but the eight deeper than 0.1 eV were 0.3 off and the worst 1.2."}}, "run_times": {"this_property": ["Our DFT code, r²SCAN single point (32 atoms, 24 k-points): 18 s on 4 vCPUs (AMD EPYC).", "Our DFT code, HSE06 single point with band energies (32 atoms, 16 k-points, bands at 4 k-points): 3.1 min on 16 vCPUs (AMD EPYC).", "Our DFT code, r²SCAN single point with band energies (32 atoms, 54 k-points, bands at 4 k-points): 24 s on 4 vCPUs (AMD EPYC).", "Our DFT code, r²SCAN DFPT Γ-point phonons, permittivity and Born charges with their ground state (32 atoms, 24 k-points, further k-points of its own for the field's response): 92 s on 16 vCPUs (AMD EPYC).", "pydefect, finite-size charge corrections, 23 runs: 2 to 3 s each on 4 vCPUs, summing to 50 s.", "Its runs, timed or not, include those on the perfect crystal, and the semilocal search for the defect's structures."]}}